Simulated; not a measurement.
{"formula": "BaZrV2O8", "space_group": "C2/m", "property": "relaxed structure and formation energy", "method": {"name": "r²SCAN", "program": "dft", "known_error": "On oxides and halides in our tests, it missed measured formation enthalpies by 0.07 eV per atom and volumes by 1% on average. Its competing phases and elements may have used any of our builds. Put on one zero, their energies agreed within 0.13 meV per atom in nine of ten, but about one magnetic run in fifty ended in another state."}, "notes": ["The hull is built from a list of measured and predicted phases of these elements, in the same method. Most of those were relaxed by a learned potential and then loosely by DFT, which in a few left the potential's cell as it was.", "In our tests the cohesive energies of 22 transition metals missed by 0.4 eV per atom on average, and a compound carries its elements' errors in proportion.", "A label such as O1 counts that element's sites, in the structure's order.", "The formation energy is relative to bcc Ba, ω-Zr (lower in r²SCAN than its usual form), bcc V and O₂ molecules.", "In our tests on thirteen oxides of pentavalent V, the gap in r²SCAN was from 13% narrower than the measured one to 30% wider, and more often wider."], "structure": {"cell": {"a": 8.896, "b": 5.722, "c": 7.77, "beta": 92.94}, "sites": [["Ba", "2a", 0, 0, 0], ["Zr", "2c", 0, 0, 0.5], ["V", "4i", 0.3697, 0, 0.7194], ["O", "4i", 0.2276, 0, 0.565], ["O", "4i", 0.3062, 0, 0.9157], ["O", "8j", 0.024, 0.2472, 0.3037]], "relaxed_in": "r²SCAN", "before_relaxation": {"source": "a calculated one from the Open Quantum Materials Database", "space_group": "C2/m", "cell": {"a": 8.474, "b": 5.604, "c": 7.806, "beta": 94.59}, "sites": [["Ba", "2a", 0, 0, 0], ["Zr", "2c", 0, 0, 0.5], ["V", "4i", 0.3827, 0, 0.7204], ["O", "4i", 0.2444, 0, 0.5462], ["O", "4i", 0.3124, 0, 0.916], ["O", "8j", 0.0006, 0.2454, 0.2966]]}}, "values": {"formation_energy_eV_per_atom": -3.077, "energy_above_hull_meV_per_atom": 0, "cohesive_energy_eV_per_atom": 6.39, "band_gap_eV": 3.44, "gap_is_direct": false, "least_direct_gap_eV": 3.51, "density_g_per_cm3": 3.85, "volume_Å3_per_atom": 16.46, "magnetic_order": "none", "dimensions_of_bonding": 3, "is_polar": false, "nearest_neighbours_Å": {"V–O": 1.65, "Zr–O": 2.06, "Ba–O": 2.75}, "neighbours": {"Ba": "10 O (4 at 2.75, 2 at 2.83 and 4 at 3.39 Å) [2 more O at 4.03 Å]", "Zr": "6 O (2 at 2.06 and 4 at 2.10 Å) [ZrO₆ octahedron, angles 85 to 95°]", "V": "4 O (1 at 1.65, 1 at 1.70 and 2 at 1.74 Å) [VO₄ tetrahedron]", "O1": "1 V at 1.70 Å and 1 Zr at 2.06 Å (V–O–Zr 149°)", "O2": "1 V at 1.65 Å and 3 Ba (1 at 2.83 and 2 at 3.39 Å)", "O3": "1 V at 1.74 Å, 1 Zr at 2.10 Å (V–O–Zr 135°) and 1 Ba at 2.75 Å"}, "shortest_distances_of_other_pairs_Å": {"Zr–V": 3.55, "Ba–V": 3.74, "Ba–Zr": 3.88}, "lowest_mixture_of_other_formulas": [{"formula": "Ba2V2O7", "space_group": "P-1", "share_of_atoms": 0.458, "formation_energy_eV_per_atom": -3.049, "structure_is_from": "the Materials Project"}, {"formula": "ZrV2O7", "space_group": "Pa-3", "share_of_atoms": 0.417, "formation_energy_eV_per_atom": -2.892, "structure_is_from": "the Materials Project"}, {"formula": "ZrO2", "space_group": "P2_1/c", "share_of_atoms": 0.125, "formation_energy_eV_per_atom": -3.742, "structure_is_from": "the Materials Project"}], "energy_above_that_mixture_meV_per_atom": -7}, "notes_on_the_results": {"notes": ["DFT reaches this structure both by itself and after a learned potential has taken the relaxation's first steps. No distortion of lower symmetry was looked for, except any that an order of spins or orbitals brings, so the crystal may be unstable against one.", "Through its 10 O, Ba shares edges with 6 Ba, 2 Zr and 4 V, and corners with 2 V. Through its 6 O, Zr shares edges with 2 Ba, and corners with 6 V. Through its 4 O, V shares edges with 2 Ba, and corners with 1 Ba and 3 Zr.", "Another structure of this formula, one from Alexandria in space group P-3m1, lies 2 meV per atom below the crystal, which counts as a tie, and its volume is about 2% larger.", "No moments survive from a start with parallel spins.", "The band gap is indirect, from a point near k = (0.17, 0, −0.37) to Γ. The least direct gap lies at a point near k = (0.03, 0, −0.1). Here k is in the reciprocal axes of the conventional cell."]}, "run_times": {"relaxation_and_ground_state": ["The learned potential PET-OMat, first guess at the structure, which DFT may not use (12 atoms): 11 s on 4 vCPUs (AMD EPYC).", "r²SCAN single point, 3 runs (12 atoms): from 12 s (48 k-points, spin-polarised) to 15 s (196 k-points) on 4 vCPUs (AMD EPYC), summing to 39 s.", "r²SCAN relaxation, 2 runs (12 atoms, 7 steps): 16 s (36 k-points) and 17 s (48 k-points) on 4 vCPUs (AMD EPYC).", "r²SCAN single point with band energies (12 atoms, 48 k-points, bands at 103 k-points): 8 s on 16 vCPUs (AMD EPYC).", "r²SCAN single point with band energies, 2 runs (12 atoms, 48 k-points): 10 s (bands at 10 k-points) and 13 s (bands at 34 k-points) on 4 vCPUs (AMD EPYC).", "Together these used 9.2 vCPU-minutes."]}}